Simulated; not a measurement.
{"formula": "K3Gd(BH4)6", "space_group": "P2_1/c", "property": "refractive index and optical absorption", "method": {"name": "r²SCAN by independent particles, moved to HSE06's gap, without excitons, local fields, phonons or spin–orbit coupling", "program": "dft", "known_error": "We have no test on magnets, and in our tests on 54 other crystals with direct gaps over 1.2 eV, it missed the refractive index measured below the gap by 3% on average."}, "notes": ["In a magnet one shift for all transitions is crude, and those within an ion's own shell, which colour many such crystals, are missing. r²SCAN misplaces the f levels of Gd, so the transitions from or to them are unreliable.", "The onsets share the error of HSE06's gap. In our tests on 19 crystals other than halides to which it gave over 6 eV, HSE06 missed the measured gap, mostly an edge of absorption, by 0.65 eV on average, and was usually too narrow.", "The remaining notes are on the crystal's structure and ground state.", "The gap in r²SCAN is typically 20 to 30% too narrow, by our tests.", "r²SCAN can choose the wrong magnetic order, or give one to a crystal that really has none."], "caution": "The crystal's structure or ground state is in some doubt; see the notes after the results.", "values": {"refractive_index_at_long_wavelengths": 1.56, "electronic_permittivity": 2.45, "refractive_index_at_589_nm": 1.58, "birefringence_at_long_wavelengths": 0.003, "birefringence_at_589_nm": 0.003, "abbe_number": 53, "onset_of_direct_absorption_at_1_per_μm_eV": 6.34, "onset_above_band_gap_eV": 0.08, "onset_of_direct_absorption_at_10_per_μm_eV": 7.34, "direct_absorption_at_589_nm_per_μm": 0, "efficiency_of_an_ideal_solar_cell_0.5_μm_thick_by_direct_absorption_percent": 0.0}, "structure": {"cell": {"a": 7.705, "b": 8.181, "c": 13.704, "beta": 123.99}, "sites": [["K", "2a", 0, 0, 0], ["K", "4e", 0.2493, -0.0754, 0.7627], ["Gd", "2d", 0.5, 0, 0.5], ["B", "4e", 0.1361, 0.6729, 0.9332], ["B", "4e", 0.2722, 0.2065, 0.9395], ["B", "4e", 0.4015, 0.5277, 0.7693], ["H", "4e", 0.0023, 0.7349, 0.8405], ["H", "4e", 0.0835, 0.2828, 0.3871], ["H", "4e", 0.1454, 0.5256, 0.9179], ["H", "4e", 0.2846, 0.5712, 0.7993], ["H", "4e", 0.1019, 0.688, 0.0089], ["H", "4e", 0.3065, 0.7361, 0.9672], ["H", "4e", 0.3309, 0.0654, 0.9596], ["H", "4e", 0.3536, 0.2236, 0.535], ["H", "4e", 0.328, 0.2294, 0.3801], ["H", "4e", 0.4324, 0.6416, 0.7241], ["H", "4e", 0.3267, 0.0902, 0.2056], ["H", "4e", 0.5706, 0.4852, 0.8573]], "relaxed_in": "r²SCAN", "starting_structure": "a calculated one from the Materials Project"}, "ground_state": {"method": "r²SCAN", "program": "dft", "energy_above_hull_meV_per_atom": 5, "magnetic_order": "ferromagnetic", "kind_of_order_is_decided_in_this_method": false}, "notes_on_the_results": {"notes": ["Every transition is moved up by 1.88 eV, which makes the least direct gap 6.27 eV, as in HSE06. That is also its band gap, to within 0.02 eV.", "The transition across r²SCAN's least direct gap, at Γ, is forbidden or nearly so: its Kane energy 2|p|²/m is under 0.01 eV. The first transition at that point whose mean Kane energy is 1 eV or more lies 1.01 eV higher.", "The polarisations' onsets lie close together: their spread, from where one reaches 1 per μm to where all do, is 0.01 eV.", "Up to 13 eV, the mean ε₂, smoothed, has peaks of 0.22 at 6.7 eV, 2.1 at 8.4 eV and 3.9 at 11.4 eV.", "The remaining notes are on the crystal's structure and ground state.", "The crystal's relaxation moved far from the starting structure.", "The magnetic order is undecided, since the lowest states are too close to rank with confidence. The spins lie 7.7 Å or more apart and hardly couple, so they would be paramagnetic at all but the lowest temperatures."]}, "run_times": {"this_property": ["HSE06 single point with band energies (68 atoms, 8 k-points, bands at 5 k-points, spin-polarised): 55 s on 32 vCPUs (AMD EPYC).", "r²SCAN single point with independent-particle optics, 2 runs (68 atoms, 60 k-points, spin-polarised): 90 s (1 k-point for the optics, 129 empty bands) and 29 min (194 empty bands) on 16 vCPUs (AMD EPYC).", "Together these used 8.5 vCPU-hours."]}}